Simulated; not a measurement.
{"formula": "SrCaGe3", "space_group": "Cmcm", "property": "plasma frequency and Fermi velocity", "method": {"name": "r²SCAN", "program": "The DFT code and BoltzTraP2 26.3.1", "known_error": "In our tests on 28 metals, its plasma frequencies missed the measured ones by 13% in the median and were mostly too high, most of all in the magnets Fe and FeSn, at 1.7 and 2.6 times the measured."}, "notes": ["BoltzTraP2 interpolated the bands from 1036 irreducible k-points. The sums over the Fermi surface are at 300 K, without spin–orbit coupling. The plasma frequency is Drude's, unscreened. All electrons are taken to have one mean free path λ, which isn't calculated. Correlations that make electrons heavier are left out."], "structure": {"cell": {"a": 4.564, "b": 27.65, "c": 4.047}, "sites": [["Sr", "4c", 0, 0.0767, 0.25], ["Ca", "4c", 0, 0.7959, 0.25], ["Ge", "4c", 0, 0.3724, 0.25], ["Ge", "4c", 0, 0.4736, 0.25], ["Ge", "4c", 0, 0.6842, 0.25]], "relaxed_in": "r²SCAN", "starting_structure": "a calculated one from the Alexandria database"}, "values": {"plasma_frequency_eV": 3.4, "rms_fermi_velocity_1e5_m_per_s": 5.84, "resistivity_times_mean_free_path_1e-16_ohm_m2": 26.6, "lowest_plasma_frequency_eV": 2.33, "highest_plasma_frequency_eV": 4.18, "resistivity_times_mean_free_path_along_best_axis_1e-16_ohm_m2": 18.8, "resistivity_times_mean_free_path_along_worst_axis_1e-16_ohm_m2": 46.8}, "ground_state": {"method": "r²SCAN", "program": "dft", "energy_above_hull_meV_per_atom": 46, "magnetic_order": "none"}, "notes_on_the_results": {"notes": ["The plasma frequency is 4.18 eV along c, 3.44 along a and 2.33 along b, with a root mean square of 3.40. On their own k-mesh, these sums have 0.33 states per eV and atom at the Fermi level.", "The resistivity times λ is 18.8 × 10⁻¹⁶ Ω m² along c, 26.1 along a and 46.8 along b, with a harmonic mean of 26.6."]}, "run_times": {"this_property": ["r²SCAN single point with band energies, 7 runs (10 atoms, 168 k-points): from 9 s (bands at 65 k-points) to 31 s (bands at 1,036 k-points) on 16 vCPUs (AMD EPYC), summing to 2.5 min.", "BoltzTraP2, band interpolation and Boltzmann transport, 4 runs (10 atoms, 5 bands): from 3 s (65 irreducible k-points) to 9 s (1,036 irreducible k-points) on 4 vCPUs (AMD EPYC), summing to 19 s.", "Together these used 41 vCPU-minutes."]}}